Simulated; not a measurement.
{"molecule": "HfF3(NMe2)", "what": "The cross section and rate for the ionisation of (dimethylamido)trifluorohafnium by electrons, with its polarisability, in the gas", "formula": "C2H6F3HfN", "ligands": {"NMe2": "dimethylamido"}, "about": "Each species is calculated as one molecule in vacuum, in its lowest form found. Molecules are chosen to fill series, and some have never been made.", "series": ["The ions of MF3(NMe2), in the gas", "The ions of Hf(NMe2)X3, in the gas", "The ions of HfF3X, in the gas", "The ions of HfFₙ(NMe2), in the gas", "The ions of HfF₄₋ₙ(NMe2)ₙ, in the gas"], "method": {"structure": "The lowest form found of the neutral, a singlet, from starts that the learned potential OrbMol-v2 proposed. It was relaxed in ωB97X-D3(BJ), in PySCF.", "cross_section": "The binary-encounter-Bethe (BEB) model of Kim and Rudd (Phys. Rev. A 50, 3954), a formula with no fitted constant, on the binding and kinetic energies of Hartree–Fock orbitals from PySCF 2.15.1. Those are in def2-TZVP. The level with the largest share (100%) of the orbital that ωB97X-D3(BJ)'s ion lacks is moved to ωB97M-V's vertical ionisation energy, as is any that lies above that, and the others keep Hartree–Fock's energies, which are often too deep. The rates depend strongly on those levels, so they're rougher than the peak. It's the total over all the ions that a collision gives, but leaves out excitation followed by autoionisation. Orbitals of like energies are listed together. Atoms beyond Ne have that basis uncontracted, and SBKJC core potentials, after Huo and Kim (Chem. Phys. Lett. 319, 576). Ionisation from those cores is left out.", "on_G₀W₀'s_levels": "The same sum, on ωB97X-D3(BJ)'s orbitals in that basis, with their binding energies from PySCF's G₀W₀ (density-fitted, by analytic continuation), and with no level moved. Each estimates a band of the photoelectron spectrum, without spin–orbit coupling, though beyond about 20 eV a real band often breaks up into satellites. Levels that DFT puts deeper than 40 eV only keep DFT's energies, and are marked so. A level's make-up is Löwdin's, in the free atoms' orbitals.", "dipole_and_polarisability": "ωB97M-V without its VV10 term, in PySCF, with all electrons in x2c-TZVPPall and diffuse functions. The polarisability is the electronic part alone, from the dipole in small static fields."}, "checks_against_measurements": ["On 1 measured peak cross section of a transition metal's compound, BEB on Hartree–Fock's levels is off by 0.30 Å² (2.0%), but that is too few to judge. BEB on G₀W₀'s levels is off by 9.7%.", "The rates, and the cross sections away from the peak, aren't checked.", "On 23 measured first photoelectron bands of transition metals' compounds (mostly closed shells), G₀W₀ is off by a mean of 0.25 eV (2.6%) and at most 0.7 eV, which passes the limit of 5% that was set beforehand. Their deeper levels aren't checked.", "On 16 measured polarisabilities (of hydrides, halides, three metallocenes and OsO4), ωB97M-V is off by a mean of 0.31 Å³ (3.6%), which passes the limit of 6% that was set beforehand, as do its trends. It had no case like this one, so this counts as unchecked."], "vertical_ionisation_energy_eV": {"ωB97M-V": 9.09, "PBE0-D3(BJ)": 8.97, "r²SCAN-D4": 8.84, "B2GP-PLYP-D3(BJ)": 9.13, "CCSD(T)": 9.22}, "Hartree–Fock_orbitals_[binding_eV,kinetic_eV,electrons]": [[10.3, 40.3, 2, "moved to the ionisation energy"], [13.2, 41.8, 2], [14.6, 33.7, 2], [15.3, 27.6, 2], [16.8, 51.5, 2], [16.8, 80.8, 4], [17.0, 74.9, 4], [17.2, 56.5, 2], [17.6, 53.6, 2], [17.7, 38.9, 2], [17.7, 75.1, 4], [18.1, 76.2, 4], [23.0, 40.1, 2], [26.5, 36.8, 2], [32.6, 47.5, 2], [40.7, 100.4, 4], [41.7, 103.1, 2], [46.6, 45.3, 2], [47.3, 50.2, 4], [82.9, 33.1, 2], [306.7, 436.0, 4], [423.3, 601.9, 2], [714.7, 1013.4, 6]], "BEB_cross_section_Å²": {"10 eV": 0.13, "12 eV": 0.425, "15 eV": 0.935, "20 eV": 2.89, "30 eV": 7.04, "50 eV": 11.1, "70 eV": 12.7, "100 eV": 13.1, "200 eV": 11.3, "500 eV": 7.15, "1000 eV": 4.46}, "its_peak": {"eV": 96, "Å²": 13.1}, "BEB_rate_coefficient_for_Maxwellian_electrons_m³_per_s": {"kT = 2 eV": {"value": 2.2e-16, "with_the_methods'_highest_and_lowest_ionisation_energies": [2e-16, 2.5e-16]}, "kT = 3 eV": {"value": 1.6e-15, "with_the_methods'_highest_and_lowest_ionisation_energies": [1.6e-15, 1.8e-15]}, "kT = 5 eV": {"value": 1.1e-14, "with_the_methods'_highest_and_lowest_ionisation_energies": [1.1e-14, 1.2e-14]}, "kT = 10 eV": {"value": 6.9e-14, "with_the_methods'_highest_and_lowest_ionisation_energies": [6.9e-14, 7.1e-14]}}, "on_G₀W₀'s_levels": {"G₀W₀_levels_[binding_eV,kinetic_eV,electrons,make-up]": [[9.4, 42.3, 2, "64% N 2p"], [12.2, 44.8, 2, "41% N 2p, 21% C 2p"], [13.8, 36.5, 2, "50% C 2p, 32% H 1s"], [14.5, 35.5, 2, "52% C 2p, 33% H 1s"], [14.6, 81.1, 6, "92% F 2p"], [15.1, 77.4, 6, "86% F 2p"], [15.7, 78.4, 6, "85% F 2p"], [15.9, 39.9, 2, "40% C 2p, 25% N 2p"], [16.1, 28.2, 2, "49% C 2p, 23% H 1s"], [16.5, 31.4, 2, "45% C 2p, 22% H 1s"], [20.6, 41.1, 2, "32% H 1s, 23% C 2s"], [23.6, 38.0, 2, "47% C 2s, 31% H 1s"], [27.9, 48.1, 2, "42% N 2s, 26% C 2s"], [35.3, 106.7, 4, "86% F 2s"], [35.9, 106.2, 2, "88% F 2s"], [42.3, 44.5, 6, "92% Hf 5p", "DFT's"], [74.1, 33.5, 2, "98% Hf 5s", "DFT's"], [280.7, 435.5, 4, "99% C 1s", "DFT's"], [392.2, 601.4, 2, "100% N 1s", "DFT's"], [673.1, 1012.9, 6, "100% F 1s", "DFT's"]], "BEB_cross_section_Å²": {"10 eV": 0.081, "12 eV": 0.348, "15 eV": 1.03, "20 eV": 3.99, "30 eV": 8.8, "50 eV": 13.3, "70 eV": 14.9, "100 eV": 15.2, "200 eV": 13.0, "500 eV": 8.1, "1000 eV": 5.04}, "its_peak": {"eV": 91, "Å²": 15.2}, "BEB_rate_coefficient_for_Maxwellian_electrons_m³_per_s": {"kT = 2 eV": 2.2e-16, "kT = 3 eV": 1.9e-15, "kT = 5 eV": 1.4e-14, "kT = 10 eV": 8.6e-14}, "agreement": "Its first level, at 9.36 eV, is 3% above ωB97M-V's vertical ionisation energy. Its peak is 16% above that on Hartree–Fock's levels, and its rate at kT = 3 eV is 17% above theirs."}, "in_ωB97M-V": {"dipole_moment_D": 2.75, "mean_polarisability_Å³": 10.5}, "atoms_in_ωB97X-D3(BJ)_Å": "Hf 0.000 0.000 0.000; F 1.251 0.250 1.439; F -0.053 1.500 -1.190; F 0.464 -1.636 -0.896; C -3.054 0.521 0.610; N -1.825 -0.227 0.791; C -1.937 -1.348 1.712; H -3.407 0.953 1.565; H -3.861 -0.120 0.210; H -2.897 1.349 -0.099; H -0.970 -1.877 1.804; H -2.680 -2.090 1.366; H -2.221 -1.016 2.728", "run_times": ["ωB97X-D3(BJ) relaxations of a neutral species, with its vibrations, and its single points in four functionals and with spin–orbit coupling, and its ions at that structure, its Hartree–Fock orbitals and its dipole in small fields, in PySCF (13 atoms): 525 s on 8 vCPUs (Intel Xeon).", "ωB97X-D3(BJ) single points of a neutral and its cation, with the neutral's Hartree–Fock orbitals and G0W0 levels, in PySCF (13 atoms): 74 s on 8 vCPUs (AMD EPYC)."]}